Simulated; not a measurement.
{"formula": "Zr2PtGa8", "space_group": "P4/mmm", "property": "plasma frequency and Fermi velocity", "method": {"name": "r²SCAN", "program": "The DFT code and BoltzTraP2 26.3.1", "known_error": "In our tests on 28 metals, its plasma frequencies missed the measured ones by 13% in the median and were mostly too high, most of all in the magnets Fe and FeSn, at 1.7 and 2.6 times the measured."}, "notes": ["BoltzTraP2 interpolated the bands from 693 irreducible k-points. The sums over the Fermi surface are at 300 K, without spin–orbit coupling. The plasma frequency is Drude's, unscreened. All electrons are taken to have one mean free path λ, which isn't calculated. Correlations that make electrons heavier are left out."], "structure": {"cell": {"a": 4.209, "c": 10.706}, "sites": [["Zr", "2g", 0, 0, 0.3176], ["Pt", "1a", 0, 0, 0], ["Ga", "2e", 0, 0.5, 0.5], ["Ga", "2h", 0.5, 0.5, 0.3107], ["Ga", "4i", 0, 0.5, 0.133]], "relaxed_in": "r²SCAN", "starting_structure": "a calculated one from the Alexandria database"}, "values": {"plasma_frequency_eV": 4.75, "rms_fermi_velocity_1e5_m_per_s": 7.33, "resistivity_times_mean_free_path_1e-16_ohm_m2": 16.8, "lowest_plasma_frequency_eV": 3.38, "highest_plasma_frequency_eV": 5.31, "resistivity_times_mean_free_path_along_best_axis_1e-16_ohm_m2": 13.7, "resistivity_times_mean_free_path_along_worst_axis_1e-16_ohm_m2": 30.7}, "ground_state": {"method": "r²SCAN", "program": "dft", "energy_above_hull_meV_per_atom": 59, "magnetic_order": "none"}, "notes_on_the_results": {"notes": ["The plasma frequency is 5.31 eV in the ab plane and 3.38 along c, with a root mean square of 4.75. On their own k-mesh, these sums have 0.28 states per eV and atom at the Fermi level.", "The resistivity times λ is 13.7 × 10⁻¹⁶ Ω m² in the ab plane and 30.7 along c, with a harmonic mean of 16.8."]}, "run_times": {"this_property": ["r²SCAN single point with band energies (11 atoms, 256 k-points, bands at 50 k-points): 20 s on 4 vCPUs (AMD EPYC).", "r²SCAN single point with band energies, 6 runs (11 atoms, 256 k-points): from 9 s (bands at 115 k-points) to 21 s (bands at 320 k-points) on 16 vCPUs (AMD EPYC), summing to 1.7 min.", "BoltzTraP2, band interpolation and Boltzmann transport, 4 runs (11 atoms, 6 bands): from 5 s (50 irreducible k-points) to 11 s (693 irreducible k-points) on 4 vCPUs (AMD EPYC), summing to 31 s.", "Together these used 30 vCPU-minutes."]}}